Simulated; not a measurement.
{"formula": "Cr2Rh3Ir4", "space_group": "C2/m", "property": "Bader charges", "method": {"name": "r²SCAN, with Bader's analysis of the density", "program": "our DFT code", "known_error": "In our tests on over 100 crystals, our DFT code's and VASP's mean charges of an element differed by 0.01 e in the median, and by about 0.3 e at most, in perchlorates, where our DFT code's match a calculation with all the electrons."}, "notes": ["Sites are numbered by element in the order of the structure's list, and are given only where an element's atoms differ by 0.05 e or more.", "A Bader charge is not an oxidation state: in a salt it's usually smaller, and in an alloy it also counts how the atoms share the space.", "Our own script averages the atoms' charges, and gives any maximum of the density on a bond between two like atoms of a non-metal or metalloid to those atoms.", "Electrons between the atoms, as in an electride, count as an atom's unless the density has a maximum there.", "The values leave out spin–orbit coupling.", "The remaining notes are on the crystal's structure and ground state.", "r²SCAN puts the magnetic metals Cr, Fe and Co too low in energy beside many of their compounds, so one that has been made can seem unstable, most of all where that element is among its competing phases.", "r²SCAN can give a metal moments that are too large, or that the real one lacks, and can choose the wrong order."], "values": {"mean_charges_e": {"Cr": 1.07, "Rh": -0.14, "Ir": -0.44}, "charges_of_unlike_sites_e": {"Ir1": -0.4, "Ir2": -0.47}, "mean_basin_volumes_Å3": {"Cr": 9.1, "Rh": 13.9, "Ir": 16.0}}, "structure": {"cell": {"a": 8.493, "b": 3.81, "c": 8.065, "beta": 108.51}, "sites": [["Cr", "4i", 0.3349, 0, 0.7812], ["Rh", "2a", 0, 0, 0], ["Rh", "4i", 0.3314, 0, 0.4454], ["Ir", "4i", 0.0029, 0, 0.6669], ["Ir", "4i", 0.3357, 0, 0.1111]], "relaxed_in": "r²SCAN", "starting_structure": "a calculated one from the Alexandria database"}, "ground_state": {"method": "r²SCAN", "program": "our DFT code", "energy_above_hull_meV_per_atom": 50, "magnetic_order": "antiferromagnetic"}, "run_times": {"this_property": ["Our DFT code, r²SCAN single point with Bader charges (18 atoms, 350 k-points, spin-polarised): 94 s on 16 vCPUs (Intel Xeon)."]}}